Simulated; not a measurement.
{"formula": "Mn3Ti3S8", "space_group": "R-3m", "property": "electric field gradients and quadrupole couplings", "method": {"name": "r²SCAN", "program": "dft", "known_error": "In our tests on 74 crystals, none a known magnet or with a U, 83 quadrupole couplings lay typically 10% from the measured ones, but small ones can be far off, and in four salts with nearly degenerate d orbitals Fe's Mössbauer splittings were mostly 1.6 to 3 times too large."}, "notes": ["The gradients are for atoms at rest. Vzz is the tensor's principal value of largest size. A coupling is the size of eQVzz/h, for the isotope's tabulated quadrupole moment Q (Stone, IAEA, INDC(NDS)-0833, 2021). A site's number counts its element's sites in the structure's order.", "The gradients are those of the magnetic state, whose order, uneven filling of the orbitals or slight distortion can give a site a gradient or an asymmetry that the structure's symmetry forbids. Where it makes a site's atoms differ, the largest is given. An NQR line leaves out the hyperfine field of that order, which would split it.", "The remaining notes are on the crystal's structure and ground state.", "Without a U, r²SCAN can turn an insulating sulfide or selenide with moments into a metal, as r²SCAN did GaV₄S₈ in our tests, though most such metals had no gap in HSE06 either.", "r²SCAN can give a metal moments that are too large, or that the real one lacks, and can choose the wrong order."], "caution": "Some of these results are doubtful; see the notes after them.", "structure": {"cell": {"a": 7.191, "c": 18.092}, "sites": [["Mn", "3a", 0, 0, 0], ["Mn", "6c", 0, 0, 0.3754], ["Ti", "9d", 0.5, 0, 0.5], ["S", "6c", 0, 0, 0.243], ["S", "18h", 0.1568, 0.8432, 0.0886]], "relaxed_in": "r²SCAN", "starting_structure": "a calculated one from the Alexandria database"}, "values": {"sites": {"Mn1": {"Vzz_1e21_V_per_m2": -1.07, "asymmetry": 0.0, "Vzz_axis": "along c", "isotope": "55Mn", "quadrupole_coupling_size_MHz": 8.52, "highest_NQR_line_MHz": 2.56}, "Mn2": {"Vzz_1e21_V_per_m2": -0.07, "asymmetry": 0.0, "Vzz_axis": "along c (towards a neighbouring S)", "isotope": "55Mn", "quadrupole_coupling_size_MHz": 0.59, "highest_NQR_line_MHz": 0.177}, "Ti": {"Vzz_1e21_V_per_m2": 1.35, "asymmetry": 0.6, "isotope": "49Ti", "quadrupole_coupling_size_MHz": 8.08, "highest_NQR_line_MHz": 1.67}, "S1": {"Vzz_1e21_V_per_m2": 1.02, "asymmetry": 0.0, "isotope": "33S", "quadrupole_coupling_size_MHz": 1.72, "highest_NQR_line_MHz": 0.858}, "S2": {"Vzz_1e21_V_per_m2": 1.08, "asymmetry": 0.34, "isotope": "33S", "quadrupole_coupling_size_MHz": 1.81, "highest_NQR_line_MHz": 0.923}}}, "ground_state": {"method": "r²SCAN", "program": "dft", "energy_above_hull_meV_per_atom": 39, "magnetic_order": "ferrimagnetic", "kind_of_order_is_decided_in_this_method": false}, "notes_on_the_results": {"notes": ["By Löwdin's projections, Mn1's d orbitals hold 5.36 electrons, and dxy + dx²−y² − (dxz + dyz)/2 − dz² is −0.04, with z along the axis of Vzz; Mn2's d orbitals hold 5.38 electrons, and dxy + dx²−y² − (dxz + dyz)/2 − dz² is −0.01, with z along the axis of Vzz. These counts move charge from anions to cations, so they compare only between sites with like neighbours, and to about 0.03 electron. A positive imbalance makes Vzz more positive, but uneven p orbitals, which aren't counted, often outweigh it.", "At Ti, S1 and S2, a coarser mesh of k-points may change the gradient by up to a quarter, or by 0.04 × 10²¹ V/m² where it is small.", "The remaining notes are on the crystal's structure and ground state.", "The magnetic order is undecided, since the lowest states are too close to rank with confidence."]}, "run_times": {"this_property": ["r²SCAN single point with electric field gradients, 2 runs (14 atoms, spin-polarised): 18 s (7×7×7 k-mesh) and 30 s (9×9×9 k-mesh) on 16 vCPUs (AMD EPYC).", "r²SCAN single point (14 atoms, 400 k-points, spin-polarised): 32 s on 16 vCPUs (Intel Xeon).", "Together these used 21 vCPU-minutes."]}}